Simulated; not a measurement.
{"formula": "C24H18BrCo2KO8", "space_group": "P-1", "property": "refractive index and optical absorption", "method": {"name": "r²SCAN+rVV10 by independent particles, moved to HSE06's gap, without excitons, local fields, phonons or spin–orbit coupling", "program": "dft"}, "notes": ["Local fields would lower the index and the absorption most for light polarised perpendicular to its chains.", "The onsets share the error of HSE06's gap. In our tests on eight compounds of Cr, Fe, Co or Ni without moments, HSE06's gap was always wider than the measured one, by 0.5 to 2.3 eV, about as much as it lay above plain r²SCAN's.", "Coordinates of k are in the reciprocal axes of the conventional cell.", "The remaining notes are on the crystal's structure and ground state.", "The gap in r²SCAN+rVV10 is typically 20 to 30% too narrow, by our tests."], "caution": "Some of these results are doubtful; see the notes after them.", "structure": {"cell": {"a": 5.896, "b": 7.876, "c": 12.57, "alpha": 77.85, "beta": 80.49, "gamma": 73.7}, "sites": [["K", "1a", 0, 0, 0], ["Co", "2i", 0.177, 0.2967, 0.2863], ["H", "2i", 0.0326, 0.9753, 0.7245], ["H", "2i", 0.0965, 0.6016, 0.8876], ["H", "2i", 0.1503, 0.6171, 0.3513], ["H", "2i", 0.1779, 0.7831, 0.5562], ["H", "2i", 0.2101, 0.2654, 0.5056], ["H", "2i", 0.2377, 0.4306, 0.7109], ["H", "2i", 0.409, 0.8884, 0.6221], ["H", "2i", 0.4561, 0.1884, 0.9264], ["H", "2i", 0.4716, 0.5219, 0.7822], ["C", "2i", 0.0029, 0.1594, 0.4109], ["C", "2i", 0.0142, 0.4442, 0.1549], ["C", "2i", 0.0608, 0.4642, 0.7539], ["C", "2i", 0.0795, 0.0623, 0.322], ["C", "2i", 0.1436, 0.562, 0.2804], ["C", "2i", 0.2075, 0.187, 0.4449], ["C", "2i", 0.2671, 0.4145, 0.1328], ["C", "2i", 0.3331, 0.0298, 0.301], ["C", "2i", 0.3458, 0.4869, 0.2109], ["C", "2i", 0.4105, 0.1075, 0.3769], ["C", "2i", 0.4293, 0.3159, 0.05], ["C", "2i", 0.508, 0.0552, 0.7896], ["O", "2i", 0.2922, 0.0655, 0.7985], ["O", "2i", 0.3232, 0.2566, 0.9884], ["O", "2i", 0.3547, 0.7036, 0.9564], ["O", "2i", 0.3866, 0.8897, 0.1482], ["Br", "1h", 0.5, 0.5, 0.5]], "relaxed_in": "r²SCAN+rVV10", "starting_structure": "a measured one from the Crystallography Open Database"}, "values": {"refractive_index_at_long_wavelengths": 1.82, "electronic_permittivity": 3.33, "refractive_index_at_589_nm": 1.87, "refractive_index_at_589_nm_by_polarisation": {"at 35° from c": 1.8, "at 35° from a": 1.83, "at 41° from b": 1.99}, "birefringence_at_long_wavelengths": 0.126, "birefringence_at_589_nm": 0.183, "abbe_number": 22, "onset_of_direct_absorption_at_1_per_μm_eV": 3.36, "onset_above_band_gap_eV": 0.13, "onset_of_direct_absorption_at_10_per_μm_eV": 4.55, "direct_absorption_at_589_nm_per_μm": 0, "efficiency_of_an_ideal_solar_cell_0.5_μm_thick_by_direct_absorption_percent": 1.6}, "ground_state": {"method": "r²SCAN+rVV10", "program": "dft", "energy_above_hull_meV_per_atom": 212, "magnetic_order": "none"}, "notes_on_the_results": {"notes": ["The shift to HSE06's gap, of 1.08 eV, is probably set by d or f levels. It would then be false for the other transitions, and this spectrum far from the real one.", "Every transition is moved up by 1.08 eV, which makes the least direct gap 3.23 eV, as in HSE06. That is also its band gap.", "The transition across r²SCAN+rVV10's least direct gap, at the zone-boundary point k = (0.5, 0, 0), is forbidden or nearly so: its Kane energy 2|p|²/m is under 0.01 eV. The first transition at that point whose mean Kane energy is 1 eV or more lies 1.43 eV higher.", "Some polarisation reaches 1 per μm at 3.32 eV, and at 4.43 eV all of them do, a spread of 1.11 eV. The first polarisation lies at 46° from b and the last at 43° from a, 90° apart. In between, the strongest absorption falls back to 0.38 per μm, at 4.00 eV.", "Up to 10 eV, the mean ε₂, smoothed, has 5 peaks, of which the lowest in energy and the most prominent are 0.30 at 3.5 eV, 3.8 at 5.2 eV, 3.7 at 8.3 eV and 2.5 at 9.7 eV.", "Spin–orbit coupling, which is left out, narrows the least direct gap by 0.12 eV, and may move the onsets by as much.", "If this gap lies between the filled and the empty d levels of Co, HSE06 may overstate it, since in pyrite it sets such levels over 1 eV farther apart than GW does (Zhang and Jiang, 2021, Front. Chem. 9, 747972). The onsets would then be too high, and the index too low."], "on_the_method": {"known_error": "In our test on pyrite, in which so large a shift was set by d levels, this method put the edge of absorption over 1 eV too high."}}, "run_times": {"this_property": ["HSE06 single point with band energies (54 atoms, 18 k-points, bands at 6 k-points): 41 s on 32 vCPUs (AMD EPYC).", "r²SCAN+rVV10 single point with independent-particle optics, 2 runs (54 atoms, 36 k-points): 41 s (1 k-point for the optics, 80 empty bands) and 8.6 min (141 empty bands) on 16 vCPUs (AMD EPYC).", "Together these used 2.8 vCPU-hours."]}}